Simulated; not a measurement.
{"formula": "C20H15Br2NO", "space_group": "P-1", "property": "spin–orbit splittings at the band edges", "method": {"name": "r²SCAN with spin–orbit coupling", "program": "dft", "known_error": "In our tests on 11 semiconductors with no atom heavier than tellurium, r²SCAN's split-off energies were typically 5% under the measured ones (in Carrier and Wei, arXiv:cond-mat/0403409), while its gaps are usually too narrow, and its spin splittings have had only one test against measurement (Sakano et al., arXiv:1205.3005)."}, "notes": ["The bands, and so the gap, were made self-consistent with spin–orbit coupling, with no atom moved.", "The crystal has an inversion, which with time reversal keeps every level twofold, so no band's spins are split.", "Coordinates of k are in the reciprocal axes of the conventional cell.", "The remaining notes are on the crystal's structure and ground state.", "In a crystal of molecules, the gap in r²SCAN+rVV10 was typically 35 to 45% narrower than by G₀W₀ in our tests."], "caution": "The crystal's structure or ground state is in some doubt; see the notes after the results.", "values": {"r²SCAN_gap_without_the_coupling_eV": 2.53, "r²SCAN_gap_with_the_coupling_eV": 2.53, "valence_top_at": "zone-boundary point k = (0, 0.5, 0.5)", "conduction_bottom_at": "zone-boundary point k = (0.5, 0, 0.5)", "valence_spin_splitting_meV": 0, "valence_spin_splitting_coefficient_α_eV_Å": 0, "conduction_spin_splitting_meV": 0, "conduction_spin_splitting_coefficient_α_eV_Å": 0}, "structure": {"cell": {"a": 7.572, "b": 8.051, "c": 14.516, "alpha": 80.87, "beta": 78.71, "gamma": 81.09}, "sites": [["C", "2i", -0.0405, 0.4543, 0.2142], ["C", "2i", -0.0308, 0.5543, 0.1264], ["C", "2i", 0.0122, 0.9539, 0.2554], ["C", "2i", 0.1647, 0.9302, 0.7394], ["C", "2i", 0.1174, 0.3802, 0.2474], ["C", "2i", 0.1371, 0.5838, 0.0724], ["C", "2i", 0.194, -0.0183, 0.8996], ["C", "2i", 0.2082, 0.5066, 0.5232], ["C", "2i", 0.213, 0.6795, 0.4974], ["C", "2i", 0.2552, 0.8983, 0.8191], ["C", "2i", 0.2956, 0.3958, 0.4597], ["C", "2i", 0.3205, 0.9383, 0.9611], ["C", "2i", 0.2867, 0.4065, 0.1924], ["C", "2i", 0.2949, 0.5112, 0.1057], ["C", "2i", 0.3063, 0.7397, 0.4094], ["C", "2i", 0.3874, 0.4519, 0.3692], ["C", "2i", 0.3916, 0.6275, 0.3463], ["C", "2i", 0.4276, 0.7949, 0.8328], ["C", "2i", 0.4624, 0.8265, 0.9208], ["C", "2i", 0.4538, 0.3157, 0.2245], ["H", "2i", -0.0036, 0.8277, 0.2418], ["H", "2i", 0.0588, 0.9427, 0.3226], ["H", "2i", 0.0697, 0.0678, 0.9113], ["H", "2i", 0.1543, 0.3909, 0.8998], ["H", "2i", 0.1151, 1.0036, 0.1982], ["H", "2i", 0.1713, 0.5681, 0.7437], ["H", "2i", 0.137, 0.4568, 0.5918], ["H", "2i", 0.1479, 0.7675, 0.5466], ["H", "2i", 0.1097, 0.2977, 0.3145], ["H", "2i", 0.1457, 0.6633, 0.0044], ["H", "2i", 0.3096, 0.982, 0.0289], ["H", "2i", 0.3167, 0.8736, 0.3898], ["H", "2i", 0.4045, 0.7494, 0.6679], ["H", "2i", 0.426, 0.5366, 0.065], ["H", "2i", 0.4191, 0.2285, 0.0488], ["O", "2i", 0.2251, 0.8681, 0.6637], ["N", "2i", 0.517, 0.667, 0.6901], ["Br", "2i", 0.288, 0.1613, 0.4993], ["Br", "2i", 0.477, 0.2773, 0.7697]], "relaxed_in": "r²SCAN+rVV10", "starting_structure": "a measured one from the Crystallography Open Database"}, "ground_state": {"method": "r²SCAN+rVV10", "program": "dft", "energy_above_hull_meV_per_atom": 254, "magnetic_order": "none"}, "notes_on_the_results": {"notes": ["Without the coupling, neither edge is a threefold level that lies clear of the other bands, so no split-off energy is given.", "The remaining notes are on the crystal's structure and ground state.", "Its volume ends 6% smaller and its cell's a ends 7% shorter than in the measured structure from which it began. The calculation leaves out thermal and zero-point expansion."]}, "run_times": {"this_property": ["r²SCAN single point, 2 runs (78 atoms): 21 s (18 k-points) and 60 s (60 k-points) on 16 vCPUs (Intel Xeon).", "r²SCAN single point with band energies, 2 runs (78 atoms, 18 k-points, bands at 59 k-points): 35 to 61 s each on 16 vCPUs (Intel Xeon).", "r²SCAN+SOC single point with band energies (78 atoms, 18 k-points, with a search for the band edges over many further k-points): 25 s on 16 vCPUs (AMD EPYC).", "Together these used 54 vCPU-minutes."]}}